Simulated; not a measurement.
{"formula": "CoAuSb2", "space_group": "P-3m1", "property": "magnetocrystalline anisotropy and orbital moments", "method": {"name": "r²SCAN with spin–orbit coupling, in the projected form, by second variation, summed by tetrahedra", "program": "dft", "known_error": "On 20 ferromagnetic metals in our tests, given their measured structures and orders, it had the measured easy direction for 16 and the anisotropy constant within a factor of two for 10, but another order can reverse its sign. r²SCAN has no unique form for spins that can tilt. On 60 random magnets with small cells, in the DFT code but with smearing, older PAW data and coarser k-meshes, the spin–orbit part in its multicollinear form, which we trust less, differed from the projected form's by a median of 21%, and had the other sign for 6. In the projected form, second variation came within 10% of self-consistent runs for 56 of the 58 of those that had both."}, "notes": ["The anisotropy is for 0 K, and includes the dipolar energy. We haven't tested the orbital moments against measurements.", "The remaining notes are on the crystal's structure and ground state.", "r²SCAN puts the magnetic metals Cr, Fe and Co too low in energy beside many of their compounds, so one that has been made can seem unstable, most of all where that element is among its competing phases.", "r²SCAN can give a metal moments that are too large, or that the real one lacks, and can choose the wrong order."], "caution": "Some of these results are doubtful; see the notes after them.", "structure": {"cell": {"a": 4.12, "c": 5.422}, "sites": [["Co", "1a", 0, 0, 0], ["Au", "1b", 0, 0, 0.5], ["Sb", "2d", "1/3", "2/3", 0.1985]], "relaxed_in": "r²SCAN", "starting_structure": "a calculated one, made by putting other elements into a structure from the Materials Project or the Crystallography Open Database and relaxing it with the learned potential PET-OMat"}, "values": {"anisotropy_constant_MJ_per_m3": -0.11, "anisotropy_energy_meV_per_magnetic_atom": -0.053, "easy_plane_at_right_angles_to": "c", "direction_is_clear_of_the_k_point_error": true, "spin_magnetisation_T": 0.09, "orbital_moments_μB": {"spins along c": {"Co": 0.028, "Au": 0.006}, "spins along a": {"Co": 0.041, "Au": 0.009}}}, "ground_state": {"method": "r²SCAN", "program": "dft", "energy_above_hull_meV_per_atom": 89, "magnetic_order": "ferromagnetic", "kind_of_order_is_decided_in_this_method": false}, "notes_on_the_results": {"notes": ["Spin–orbit coupling is added to the collinear state by second variation. In r²SCAN the spin moments within atomic spheres are Co 0.61 μB.", "The spins lie in the plane at right angles to c. Along c they cost 0.053 meV per magnetic atom more, so K = −0.107 MJ/m³, to within about 0.040 from the k-points and how they are summed.", "In meV per magnetic atom, the energy along a less that along c is made of −0.044 from spin–orbit coupling in second variation with smearing, −0.009 from removing the smearing and +0.000 from the dipolar fields between the atoms (without a sample's shape). Half the change in each element's spin–orbit energy is Co +0.031, Au +0.096, Sb −0.170. That splits what two elements cause together equally between them, and would add up to the first part if second order were exact.", "Orbital moments are means over a site's atoms, projected on orthogonalised (Löwdin) atomic orbitals, in second variation, and positive where parallel to the atom's spin.", "The anisotropy field 2|K|/M would be 3.16 T, but no field, magnetic hardness or energy product is given as a value where μ₀M is under 0.2 T.", "The elements' parts nearly cancel, so second variation may be far off a self-consistent result.", "The dipolar part is summed over the spin density of the run without spin–orbit coupling. It leaves out each atom's field on itself, taking an atom to be all the points that lie nearest to it.", "In its projected form, r²SCAN sees the spin density only along the direction that is being tested, so a tilt of the spins away from that direction has no exchange field.", "The finest k-mesh has 13,122 points. The directions' energies are summed on it by tetrahedra, which have no smearing but converge more slowly with the k-mesh. The density, the spin and orbital moments and the elements' shares have a Gaussian smearing of 0.1 eV. The PAW data and the cutoff, of 561 eV, are the defaults of the DFT code.", "The remaining notes are on the crystal's structure and ground state.", "The magnetic order is undecided, since the lowest states are too close to rank with confidence."]}, "run_times": {"this_property": ["r²SCAN single point (4 atoms, 486 k-points, spin-polarised): 14 s on 4 vCPUs (Intel Xeon).", "NumPy and SciPy, dipolar sum over the spin density: 2 s on 4 vCPUs (Intel Xeon).", "r²SCAN single point with force-theorem magnetic anisotropy, continued from the converged state, 2 runs (4 atoms, 486 k-points, spin-polarised): 91 s (3,888-point k-mesh for the non-self-consistent bands) and 3.1 min (13,122-point k-mesh for the non-self-consistent bands) on 4 vCPUs (Intel Xeon).", "Together these used 20 vCPU-minutes."]}}